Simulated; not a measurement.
{"formula": "SrCaFe(PO4)2", "space_group": "P-1", "property": "altermagnetism and spin splitting", "method": {"name": "r²SCAN+U (U = 2.5 eV on Fe)", "program": "dft", "known_error": "Its classing of a given order agreed with a second analysis for all 137 antiferromagnets in our tests, so it is as sure as the calculated order and structure."}, "notes": ["The remaining notes are on the crystal's structure and ground state.", "In our tests on oxides, the gap in r²SCAN with a U missed measured ones by 0.5 eV on average, and was about as often too wide as too narrow.", "r²SCAN+U can choose the wrong magnetic order, or give one to a crystal that really has none."], "caution": "The crystal's structure or ground state is in some doubt; see the notes after the results.", "values": {"is_altermagnet": false, "largest_spin_moment_within_a_sphere_μB": 3.38}, "structure": {"cell": {"a": 5.628, "b": 6.863, "c": 9.485, "alpha": 109.29, "beta": 101.3, "gamma": 98.47}, "sites": [["Sr", "2i", 0.2336, 0.1928, 0.438], ["Ca", "2i", 0.4858, 0.5826, 0.8378], ["Fe", "2i", 0.1296, 0.8405, 0.0582], ["P", "2i", 0.1164, 0.5843, 0.2813], ["P", "2i", 0.3398, 0.0362, 0.797], ["O", "2i", 0.079, 0.4166, 0.1155], ["O", "2i", 0.1104, 0.4573, 0.658], ["O", "2i", 0.128, 0.963, 0.865], ["O", "2i", 0.1589, 0.8035, 0.2702], ["O", "2i", 0.2384, 0.001, 0.628], ["O", "2i", 0.353, 0.5547, 0.3785], ["O", "2i", 0.4534, 0.0906, 0.1864], ["O", "2i", 0.4706, 0.271, 0.8999]], "relaxed_in": "r²SCAN+U (U = 2.5 eV on Fe)", "starting_structure": "a calculated one from the Materials Project"}, "ground_state": {"method": "r²SCAN+U", "program": "dft", "energy_above_hull_meV_per_atom": 15, "magnetic_order": "antiferromagnetic"}, "notes_on_the_results": {"notes": ["In the calculated order, spins are parallel out to 3.17 Å, and opposed in all of the Fe–Fe pairs at 4.38 Å and in all at 4.91 Å. The real crystal's pattern can be another.", "It isn't an altermagnet, since a translation takes one spin's atoms to the other's, which makes the two spins' bands the same at every k-point. None of the orders that were searched is one.", "The remaining notes are on the crystal's structure and ground state.", "The lowest calculated mixture of competing phases rests on the fitted energy of Fe, with which that metal's compounds are usually off by 0.1 eV for each of its atoms, and seldom by over 0.3. Alloys and other metal-rich compounds of Fe are left out in r²SCAN+U, and one of them might lower the mixture."]}}